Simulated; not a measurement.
{"formula": "LaOs2", "space_group": "P6_3/mmc", "property": "relaxed structure and ground state", "method": {"name": "PBE+D3", "program": "dft", "in_general": "The crystal is relaxed with density functional theory in a plane-wave PAW code, using PBE+D3, with spin. That is PBE, a GGA functional, with the D3(BJ) correction for dispersion forces. DFT starts from a learned potential's guess (PET-MAD or PET-OMat) where that lies near the starting structure, and from the starting structure too where the guess goes far. A few collinear magnetic orders are tried wherever a moment survives, and the relaxation keeps the starting symmetry unless such an order lowers it. All this is at 0 K, for perfectly ordered crystals, without zero-point energy, spin–orbit coupling or a Hubbard U."}, "structure": {"cell": {"a": 5.339, "c": 9.175}, "sites": [["La", "4f", "1/3", "2/3", 0.0647], ["Os", "2a", 0, 0, 0], ["Os", "6h", 0.8309, 0.6618, 0.25]], "relaxed_in": "PBE+D3", "starting_structure": "a calculated one from the Materials Project", "before_relaxation": {"space_group": "P6_3/mmc", "cell": {"a": 5.346, "c": 9.327}, "sites": [["La", "4f", "1/3", "2/3", 0.0651], ["Os", "2a", 0, 0, 0], ["Os", "6h", 0.8308, 0.6616, 0.25]]}}, "values": {"volume_Å3_per_atom": 18.87, "density_g_per_cm3": 15.23, "formation_energy_eV_per_atom": -0.038, "band_gap_eV": 0.0, "magnetic_order": "none"}, "notes_on_the_results": {"notes": ["Relaxed LaOs₂: space group P6_3/mmc, 12 atoms in the primitive cell, 18.87 Å³ per atom, 15.23 g/cm³", "Neighbours: La has 12 Os (3 at 3.14, 6 at 3.16 and 3 at 3.26 Å) and 4 La (3 at 3.30 and 1 at 3.40 Å). Os1 has 6 Os at 2.78 Å and 6 La at 3.14 Å [icosahedron]. Os2 has 6 Os (2 at 2.63, 2 at 2.71 and 2 at 2.78 Å) and 6 La (4 at 3.16 and 2 at 3.26 Å) [icosahedron].", "Formation energy: −0.038 eV per atom, from double hcp La (space group P6_3/mmc) and hcp Os (space group P6_3/mmc).", "Magnetism: no moments. No lower state came from starting with parallel or opposed spins.", "Band gap (PBE+D3): none, so it is a metal. The density of states at the Fermi level, averaged over about 0.1 eV, is 1.05 per eV per atom."]}, "run_times": {"this_calculation": ["PBE+D3 single point, 15 runs (12 atoms): from 6 s (192 k-points, light settings) to 43 s (196 k-points, spin-polarised, light settings) on 4 vCPUs, summing to 5.0 min.", "PBE+D3 single point, 4 runs (spin-polarised, light settings): from 11 s (24 atoms, 96 k-points) to 27 s (12 atoms, 196 k-points) on 16 vCPUs, summing to 81 s.", "PBE+D3 relaxation (12 atoms, 245 k-points, 7 steps): 27 s on 4 vCPUs (Intel Xeon).", "PBE+D3 relaxation (12 atoms, 486 k-points, 4 steps): 8 s on 16 vCPUs (AMD EPYC).", "PBE+D3 single point with band energies (12 atoms, 320 k-points, bands at 90 k-points): 24 s on 4 vCPUs (Intel Xeon).", "s-dftd3, D3 dispersion energies at several volumes (12 atoms): 1 s on 4 vCPUs (AMD EPYC).", "Together these used 47 vCPU-minutes."]}}